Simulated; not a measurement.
{"formula": "SrCa2Ag", "space_group": "P4/mmm", "property": "Bader charges", "method": {"name": "r²SCAN, with Bader's analysis of the density", "program": "our DFT code", "known_error": "In our tests on over 100 crystals, our DFT code's and VASP's mean charges of an element differed by 0.01 e in the median, and by about 0.3 e at most, in perchlorates, where our DFT code's match a calculation with all the electrons."}, "notes": ["A Bader charge is not an oxidation state: in a salt it's usually smaller, and in an alloy it also counts how the atoms share the space.", "Our own script averages the atoms' charges, and gives any maximum of the density on a bond between two like atoms of a non-metal or metalloid to those atoms.", "Electrons between the atoms, as in an electride, count as an atom's unless the density has a maximum there."], "structure": {"cell": {"a": 3.819, "c": 9.958}, "sites": [["Sr", "1a", 0, 0, 0], ["Ca", "2h", 0.5, 0.5, 0.323], ["Ag", "1b", 0, 0, 0.5]], "relaxed_in": "r²SCAN", "starting_structure": "a calculated one from the Alexandria database"}, "values": {"mean_charges_e": {"Sr": 0.73, "Ca": 0.6, "Ag": -1.92}, "mean_basin_volumes_Å3": {"Sr": 34.7, "Ca": 31.8, "Ag": 47.0}}, "ground_state": {"method": "r²SCAN", "program": "our DFT code", "energy_above_hull_meV_per_atom": 54, "magnetic_order": "none"}, "notes_on_the_results": {"notes": ["The remaining notes are on the crystal's structure and ground state.", "Another structure of this formula, one from Alexandria in space group Cmcm, lies 38 meV per atom below the crystal."]}, "run_times": {"this_property": ["Our DFT code, r²SCAN single point with Bader charges (4 atoms, 1,440 k-points): 21 s on 4 vCPUs (Intel Xeon)."]}}